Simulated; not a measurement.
{"formula": "YZnF5", "space_group": "C2/c", "property": "electric field gradients and quadrupole couplings", "method": {"name": "r²SCAN", "program": "dft", "known_error": "In our tests on 74 crystals, 83 quadrupole couplings of various elements lay typically 10% from the measured ones, and within 25% four times in five, though small ones can be far off."}, "notes": ["The gradients are for atoms at rest. Vzz is the tensor's principal value of largest size. A coupling is the size of eQVzz/h, for the isotope's tabulated quadrupole moment Q (Stone, IAEA, INDC(NDS)-0833, 2021). A site's number counts its element's sites in the structure's order.", "The remaining notes are on the crystal's structure and ground state.", "The gap of a halide in r²SCAN is typically 25 to 35% too narrow, by our tests."], "values": {"sites": {"Y": {"Vzz_1e21_V_per_m2": -6.65, "asymmetry": 0.23}, "Zn": {"Vzz_1e21_V_per_m2": 5.35, "asymmetry": 0.65, "Vzz_axis": "at 88° to its shortest bond (to F)", "isotope": "67Zn", "quadrupole_coupling_size_MHz": 15.8, "highest_NQR_line_MHz": 4.42}, "F1": {"Vzz_1e21_V_per_m2": -6.47, "asymmetry": 0.6}, "F2": {"Vzz_1e21_V_per_m2": -4.64, "asymmetry": 0.51}, "F3": {"Vzz_1e21_V_per_m2": 7.27, "asymmetry": 0.02}}}, "structure": {"cell": {"a": 8.953, "b": 6.641, "c": 7.505, "beta": 114.47}, "sites": [["Y", "4e", 0, 0.4451, 0.25], ["Zn", "4a", 0, 0, 0], ["F", "4e", 0, 0.1073, 0.25], ["F", "8f", 0.0108, 0.3134, 0.9648], ["F", "8f", 0.2391, 0.0275, 0.6247]], "relaxed_in": "r²SCAN", "starting_structure": "a calculated one from the Alexandria database"}, "ground_state": {"method": "r²SCAN", "program": "dft", "energy_above_hull_meV_per_atom": 65, "magnetic_order": "none"}, "run_times": {"this_property": ["r²SCAN single point with electric field gradients (14 atoms, 243 k-points): 8 s on 16 vCPUs (AMD EPYC)."]}}